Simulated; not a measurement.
{"series": "Knocking atoms off a rearranged form of bare monoclinic HfO₂(001), then modified (O replaced by 2 F: 9 in the cell, or 8.5 per nm²), along the normal", "what_changes": "the kicked atoms", "about": "These values are gathered from the members' own records, and the series may have further members that aren't given here. A pair of members is compared in the methods that have both. The methods disagree on it if two put it in opposite orders, each by more than any stated margin, and it's otherwise too close to tell if one is within that margin. Signs are counted likewise. A percentage is null where the mean size is within the margin. Agreement between methods doesn't show that they're right.", "quantities": [{"quantity": "the least kick that takes it off, in eV"}, {"quantity": "the frozen removal energy, in eV", "methods_and_checks": ["In VASP, on few k-points. The energy to take the kicked atoms far away with every atom frozen, theirs and the slab's, as single points on the r²SCAN structure. The slab and the free atoms are each neutral, and each the lowest that a few starting spins led to. The other methods start from r²SCAN's electronic states, and only rVV10 has long-range dispersion. Nothing relaxes, so it's more than a desorption energy. It can't be measured."], "members": [{"member": "F from atom 95, with 3 bonds to Hf", "r²SCAN": 7.5, "r²SCAN+rVV10": 7.62, "PBEsol": 7.59, "RPBE": 6.71, "HSE06": 7.17}, {"member": "HfF from atom 83, with 6 bonds to F and O", "note": "Its own record lists doubts.", "r²SCAN": 21.46, "r²SCAN+rVV10": 21.83, "PBEsol": 20.62, "RPBE": 18.54, "HSE06": 21.92}, {"member": "HfF₅ from atom 83, with 7 bonds to F, Hf and O", "note": "Its own record lists doubts.", "r²SCAN": 14.07, "r²SCAN+rVV10": 14.75, "PBEsol": 13.06, "RPBE": 10.53, "HSE06": 13.92}], "agreement": {"margin": 0.1, "all methods": {"on_each_member's_sign": {"agree": 3, "disagree": 0}, "on_each_pair's_order": {"agree": 3, "disagree": 0}}, "r²SCAN+rVV10 against r²SCAN": {"on_each_member's_sign": {"agree": 3, "disagree": 0}, "on_each_pair's_order": {"agree": 3, "disagree": 0}, "mean_difference": 0.39, "mean_absolute_difference_as_percent_of_the_mean_size": 2.7, "mean_absolute_difference_in_changes_between_members_as_percent_of_their_mean_size": 4.0}, "PBEsol against r²SCAN": {"on_each_member's_sign": {"agree": 3, "disagree": 0}, "on_each_pair's_order": {"agree": 3, "disagree": 0}, "mean_difference": -0.587, "mean_absolute_difference_as_percent_of_the_mean_size": 4.5, "mean_absolute_difference_in_changes_between_members_as_percent_of_their_mean_size": 7.9}, "RPBE against r²SCAN": {"on_each_member's_sign": {"agree": 3, "disagree": 0}, "on_each_pair's_order": {"agree": 3, "disagree": 0}, "mean_difference": -2.42, "mean_absolute_difference_as_percent_of_the_mean_size": 16.8, "mean_absolute_difference_in_changes_between_members_as_percent_of_their_mean_size": 19.7}, "HSE06 against r²SCAN": {"on_each_member's_sign": {"agree": 3, "disagree": 0}, "on_each_pair's_order": {"agree": 3, "disagree": 0}, "mean_difference": -0.00667, "mean_absolute_difference_as_percent_of_the_mean_size": 2.2, "mean_absolute_difference_in_changes_between_members_as_percent_of_their_mean_size": 5.7}}}]}